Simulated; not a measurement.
{"film": "amorphous SnO₂", "guest": "Sb", "method": "Plane-wave PAW DFT in our DFT code, at Γ, in fixed periodic cells with one added atom of the guest. Many starts were proposed by a learned potential, and r²SCAN found every structure here, with a cutoff of 330 eV, coarse grids and a held total spin. Energies are single points at those structures, with a free spin and the program's search for lower electronic states, in r²SCAN, r²SCAN+rVV10 and PBEsol at 570 eV, and in HSE06 and DD-PBE0 at 510 eV. (The cutoffs are smooth, and the program's warnings quote their upper ends, 10% higher.) Another method may prefer another site, spin or path than r²SCAN's. DD-PBE0 is PBE0 with 1/ε∞ of exact exchange, here 0.23. A full shell with a wide gap was tested for a magnetic state only in r²SCAN. There is no spin–orbit coupling, and no thermal or zero-point term. A cell's highest filled and lowest empty Kohn–Sham levels are given where they lie at the guest, shifted for its images, which can put them outside the gap.", "cells": "The film is modelled by 6 periodic cells, with no surface, which were chosen from 8 for a low energy and a wide gap. First the learned potential PET-MAD-S 1.6 quenched them from the melt at a median rate of about 60 K/ps, with springs to keep hot anions from pairing. r²SCAN, in an earlier build of our DFT code, then aged each by keeping whichever of over 100 local disturbances lowered it, and r²SCAN+rVV10 relaxed it to zero stress. This record uses 2 of them.", "check_against_measurements": "We found no measured energy of solution or charge level to check these against. Ten ions' bonds in silica, two silicate glasses and As₂Se₃ were a mean of 3.7% from those in X-ray absorption, and mostly too long, which missed our mark of 3%. The measured ions have compensating charges nearby, which these lack, and six are in a glass of another composition.", "known_errors": "Cells scatter by a median 0.14 eV, and in 10 trials another seed's first search moved the stablest energy by a mean of 0.15 eV (each about 6% of a typical one), and at worst by 0.65 eV. In cells four times as large, 9 energies at charge +1 moved by a mean of 0.02 eV (about 1%), 16 at +2 by 0.10 eV (2%), and 10 at higher charges by 0.25 eV (5%), and at worst by 0.53 eV. About a tenth of charged sites have a potential that is centred away from the guest, and can be further off. VASP's r²SCAN, at the same structures, differed from 21 energies of solution by a mean of 0.04 eV (1.5%). A search twice as hard found a site over 0.1 eV lower for 16 of 81 charges, and ended that much higher for 3. Real films have rarer and deeper sites, and other defects, than a few small cells do, and their density may differ.", "film_alone": {"atoms_in_a_cell": {"O": 70, "Sn": 35}, "density_g_per_cm3": 6.86, "r²SCAN_permittivity_at_Γ_as_a_median_of_three_cells": {"static": 14.66, "optical": 4.26}, "gap_at_Γ_eV": {"r²SCAN": 1.22, "r²SCAN+rVV10": 1.19, "PBEsol": 0.62, "HSE06": 2.26, "DD-PBE0": 2.8}}, "definitions": "An energy of solution is that of moving one atom from its own crystal (rhombohedral Sb, relaxed in each semilocal method on a dense mesh), or from the vacuum, to the lowest site found in a cell. Any electrons go to or from the middle of that method's gap. A real contact sets another Fermi level, and each eV higher adds the charge × 1 eV, so a negative energy needn't mean that the metal dissolves. A charge is the whole cell's, and needn't be the guest's oxidation state. Its images are corrected by Kumagai and Oba's scheme. Charges from −1 to +5 were tried. A learned potential relaxed over 100 starts in a cell, in its voids and its bonds, and at each charge r²SCAN relaxed the lowest few and some others. In cell 2 r²SCAN also started from low sites found there for V and Ta. The guest replaces no atom, so a slow reaction with the film could end lower. A charge has values only if r²SCAN leaves no loose electron, hole or spin in the film in at least half of the cells, though the film's own bonds may take up or give a pair of electrons. A level under 0 or over the gap lies in a band. Two of the film's atoms count as bonded up to 0.33 Å over their covalent radii's sum, unless both are Si, Ge, B or P and they share two or more N, O or C neighbours. A bond is listed as broken or made only if their distance also changes by over 0.5 Å, and a metal's contacts with metals, Si or Ge aren't listed.", "references'_moments_μB": {"the_free_atom": 3.0}, "methods_agree_on": {"the_sign_from_its_crystal": true, "the_sign_from_the_free_atom": true}, "doubts": ["Some of these results are doubtful; see the notes after them."], "notes_on_the_results": {"doubts": ["The search found the cell lower at mid-gap at charge +4, which has no value.", "At charge +1 in cell 1, in HSE06 and DD-PBE0, an electron lies in the film, away from the guest.", "At charge +1 in cell 2, in r²SCAN, r²SCAN+rVV10, PBEsol, HSE06 and DD-PBE0, an electron lies in the film, away from the guest.", "At charge +1 in cell 2, the program questions the state or energy in HSE06 and DD-PBE0 (gap_may_close)."]}, "run_times": ["the guest's starting places, by geometry alone, 2 runs: 6 s each on 4 vCPUs (AMD EPYC 9755).", "relaxations with a learned potential, and not DFT, 28 runs (106 atoms): 3 to 24 s each on one shared H100.", "relaxations at each charge, in r²SCAN at the searches' cutoff, in our DFT code, 2 runs (106 atoms): 85 to 88 s each on one H100.", "relaxations at each charge, in r²SCAN at the searches' cutoff, in our DFT code, 5 runs (106 atoms): 148 to 814 s each on 4 vCPUs (AMD EPYC 9755).", "single points in r²SCAN, then r²SCAN+rVV10, then PBEsol, with the search for lower states, in our DFT code, 6 runs (105 to 106 atoms): 126 to 303 s each on 8 vCPUs (AMD EPYC, AMD EPYC 9755).", "single points in HSE06, then DD-PBE0, with the search for lower states, in our DFT code, 2 runs (105 atoms): 25 to 34 s each on one H200.", "relaxations of the film with the guest taken out, in r²SCAN at the searches' cutoff, in our DFT code, 4 runs (105 atoms): 226 to 681 s each on 4 vCPUs (AMD EPYC 9755).", "single points in r²SCAN, with the search for lower states, in our DFT code, 4 runs (105 atoms): 90 to 218 s each on 8 vCPUs (AMD EPYC 9755).", "single points in HSE06, then DD-PBE0, with the search for lower states, in our DFT code, 4 runs (106 atoms): 27 to 39 s each on one H100.", "the free atom in r²SCAN, in our DFT code (1 atoms): 38 s on 8 vCPUs (AMD EPYC).", "the free atom in r²SCAN+rVV10, in our DFT code (1 atoms): 64 s on 8 vCPUs (AMD EPYC).", "the free atom in PBEsol, in our DFT code (1 atoms): 25 s on 8 vCPUs (AMD EPYC).", "the free atom in HSE06, in our DFT code (1 atoms): 30 s on 8 vCPUs (AMD EPYC).", "the free atom in DD-PBE0, in our DFT code (1 atoms): 101 s on 8 vCPUs (Intel Xeon).", "the guest's own crystal, relaxed in r²SCAN, in our DFT code (2 atoms): 23 s on 8 vCPUs (AMD EPYC).", "the guest's own crystal, relaxed in r²SCAN+rVV10, in our DFT code (2 atoms): 21 s on 8 vCPUs (AMD EPYC).", "the guest's own crystal, relaxed in PBEsol, in our DFT code (2 atoms): 15 s on 8 vCPUs (AMD EPYC)."]}